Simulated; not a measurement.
{"material": "amorphous Hf₅₄Ta₃₈Si₈ oxide", "family": "amorphous high-κ oxides", "design": {"base": "Hf", "second": "Ta", "second_percent": 38, "third": "Si", "third_percent": 8, "fourth": null, "fourth_percent": 0, "nitrogen": 0}, "nominal_atomic_percent": {"Hf": 16.93, "O": 68.65, "Si": 2.51, "Ta": 11.91}, "method": "One cell of this glass, which learned potentials quenched from the melt and DFT then relaxed. One cell's values scatter about the glass's. Springs kept the hot anions from pairing. So fast a quench leaves more disorder than a real glass has, and the composition may really crystallise or unmix. VASP then calculated the cells in r²SCAN+rVV10 at one k-point, without spin. A cell counts as relaxed if no force is over 0.15 eV/Å. A learned potential proposes how the ions follow a strain or a field, and directions in which it slides are pinned. That can leave one cell's modulus a fifth too high. The moduli are Voigt's averages, an upper bound. Neighbours are counted within 1.32 times the cation's usual distance to its three nearest anions, and their means are over the cations. The mean bond length averages each kind of bond's median. The formation energy is from the elements' crystals and molecules, whose runs had their own cutoff and k-meshes, with no correction. The electrons' responses are plain r²SCAN's. The spectrum is of independent electrons on a finer mesh, with the empty bands raised by HSE06's shift. Tauc's line is fitted where α is 30,000 to 200,000 per cm, and no gap is given where it ends well below the cells' lowest transitions. The index is at 633 nm, from ε∞ in a finite field, with that spectrum's dispersion.", "check_against_measurements": {"summary": "Against measurements on dense films and bulk glasses of oxides and oxynitrides, this method's mean error, and its root-mean-square error in a change, were: density 1% low and 5% (45 cases); Young's modulus 18% low and 21% (29 cases); index 1% high and 3% (34 cases); dielectric constant κ 3% low and 37% (76 cases); Tauc gap 13% low and 23% (31 cases, and 1 with no value). Over amorphous materials of all sorts, they were 1% high and 2% for 50 bond lengths, and 1% high and 13% for 53 coordination numbers. No formation energy or thermal conductivity was compared.", "properties": {"density": {"bar": "met", "least_change_taken_as_resolved": "12%"}, "Young's modulus": {"bar": "missed, with an error in a change of 21% (23% among films), against a bar of 11% and 64% for predicting no change", "least_change_taken_as_resolved": "26%"}, "refractive index": {"bar": "missed, with an error in a change of 4.1% among films, against a bar of 3.5% and 19% for predicting no change", "least_change_taken_as_resolved": "7%"}, "dielectric constant κ": {"bar": "missed, with an error in a change of 37% (45% among films), against a bar of 15% and 90% for predicting no change", "least_change_taken_as_resolved": "57%"}, "Tauc gap": {"bar": "missed, with an error in a change of 23%, against a bar of 9% and 39% for predicting no change", "least_change_taken_as_resolved": "26%"}, "mean bond length": {"bar": "missed, with an error in a change of 2.7% among films, against a bar of 2% and 22% for predicting no change", "least_change_taken_as_resolved": "4%"}, "mean coordination number": {"bar": "missed, with an error in a change of 13% (15% among films), against a bar of 10% and 69% for predicting no change", "least_change_taken_as_resolved": "17%"}}}, "atoms_in_the_cell": {"Hf": 17, "O": 70, "Si": 3, "Ta": 12}, "density_g_per_cm3": 8.091, "youngs_modulus_gpa": 113.815, "mean_coordination": 5.938, "mean_bond_length_angstrom": 2.018, "formation_energy_ev_per_atom": -3.386, "static_dielectric_constant": 16.521, "refractive_index": 2.053, "tauc_gap_ev": 5.042, "bulk_modulus_gpa": 107.381, "shear_modulus_gpa": 43.003, "electronic_dielectric_constant": 4.076, "hse06_gap_between_levels_at_gamma_ev": 4.983, "failures": [], "structure_from_the_learned_potential": {"cubic_cell_side_angstrom": 11.0, "positions_angstrom": {"Hf": [[8.453, 2.053, 1.78], [9.033, 1.192, 5.935], [10.384, 9.759, 0.63], [0.51, 6.603, 9.806], [8.958, 10.274, 3.265], [8.466, 7.259, 9.803], [5.563, 9.788, 9.697], [4.46, 3.594, 7.407], [6.813, 8.256, 1.651], [3.6, 8.537, 4.605], [7.532, 4.449, 7.582], [6.382, 8.559, 6.898], [1.892, 10.554, 2.821], [6.302, 2.131, 10.427], [2.91, 3.95, 10.422], [5.877, 5.28, 10.668], [8.885, 5.1, 1.376]], "O": [[1.421, 6.385, 3.318], [2.976, 8.718, 2.42], [0.968, 4.592, 9.976], [3.531, 0.488, 1.689], [9.217, 3.907, 8.502], [8.728, 8.841, 1.744], [8.611, 0.898, 7.855], [0.25, 2.199, 9.024], [1.395, 10.449, 0.714], [9.715, 5.494, 10.572], [7.026, 8.566, 10.474], [1.861, 7.273, 0.244], [8.707, 5.716, 6.348], [10.446, 7.596, 4.871], [5.266, 9.522, 1.149], [7.478, 6.429, 0.709], [5.079, 7.86, 8.476], [10.913, 8.88, 7.072], [8.221, 3.112, 6.073], [5.608, 1.39, 3.877], [6.154, 7.171, 3.228], [2.078, 6.892, 8.634], [6.82, 9.998, 3.028], [4.595, 4.402, 3.697], [1.701, 9.37, 4.552], [6.498, 1.363, 1.388], [6.203, 3.192, 8.635], [10.689, 5.126, 4.733], [8.517, 1.21, 3.639], [7.269, 3.849, 0.529], [10.953, 0.842, 6.816], [1.751, 3.614, 3.737], [10.24, 8.007, 10.645], [1.784, 2.668, 6.154], [3.547, 9.405, 10.326], [8.034, 8.401, 5.646], [7.433, 5.199, 4.195], [2.951, 8.008, 6.405], [10.081, 6.762, 8.347], [1.291, 1.045, 4.04], [10.408, 2.643, 4.941], [3.974, 10.559, 3.902], [5.396, 6.959, 6.045], [9.913, 10.485, 5.065], [2.213, 10.966, 6.689], [3.416, 5.159, 6.709], [2.869, 4.85, 1.335], [4.835, 6.848, 0.575], [4.688, 0.751, 10.222], [9.296, 0.322, 1.44], [4.268, 5.17, 9.21], [5.775, 10.25, 7.818], [9.974, 3.303, 0.862], [4.597, 1.777, 6.53], [4.844, 3.494, 10.993], [9.757, 10.588, 9.913], [7.165, 0.344, 5.748], [10.954, 9.849, 2.651], [8.598, 2.017, 10.271], [5.21, 9.441, 5.497], [8.841, 3.701, 2.956], [9.908, 6.311, 2.542], [7.13, 5.768, 9.132], [2.896, 2.835, 8.58], [2.25, 2.214, 0.119], [3.793, 6.631, 3.965], [1.996, 0.254, 9.128], [8.097, 8.198, 8.049], [5.936, 4.512, 6.306], [7.093, 0.209, 9.913]], "Si": [[10.897, 6.463, 3.812], [1.038, 2.509, 4.714], [8.62, 0.58, 9.408]], "Ta": [[1.578, 1.529, 7.735], [9.023, 4.276, 4.783], [2.81, 0.487, 10.769], [5.366, 0.423, 5.495], [3.423, 8.112, 0.703], [5.33, 0.15, 2.433], [0.649, 10.155, 5.967], [2.83, 5.046, 3.153], [9.448, 7.577, 6.588], [10.254, 3.475, 9.939], [3.636, 6.793, 7.641], [5.662, 5.804, 4.506]]}}, "structure_relaxed_by_dft": {"cubic_cell_side_angstrom": 10.957, "positions_angstrom": {"Hf": [[8.424, 2.03, 1.788], [9.006, 1.189, 5.904], [10.335, 9.705, 0.645], [0.501, 6.582, 9.773], [8.91, 10.198, 3.282], [8.42, 7.249, 9.764], [5.516, 9.757, 9.613], [4.427, 3.586, 7.366], [6.76, 8.23, 1.645], [3.593, 8.485, 4.556], [7.504, 4.423, 7.541], [6.377, 8.533, 6.836], [1.879, 10.509, 2.817], [6.273, 2.122, 10.379], [2.895, 3.937, 10.383], [5.866, 5.262, 10.608], [8.834, 5.081, 1.386]], "O": [[1.447, 6.375, 3.297], [2.957, 8.674, 2.434], [0.962, 4.581, 9.931], [3.499, 0.505, 1.694], [9.17, 3.884, 8.468], [8.697, 8.774, 1.756], [8.587, 0.917, 7.822], [0.25, 2.198, 8.989], [1.385, 10.387, 0.722], [9.667, 5.467, 10.537], [6.982, 8.555, 10.436], [1.832, 7.269, 0.247], [8.674, 5.695, 6.316], [10.442, 7.573, 4.869], [5.191, 9.483, 1.164], [7.441, 6.415, 0.697], [5.075, 7.87, 8.455], [10.874, 8.859, 7.084], [8.178, 3.101, 6.027], [5.596, 1.375, 3.909], [6.089, 7.16, 3.213], [2.071, 6.873, 8.601], [6.788, 9.962, 2.992], [4.601, 4.345, 3.656], [1.701, 9.323, 4.532], [6.459, 1.367, 1.383], [6.168, 3.204, 8.599], [10.692, 5.104, 4.731], [8.498, 1.191, 3.647], [7.238, 3.845, 0.519], [10.93, 0.852, 6.781], [1.737, 3.57, 3.686], [10.181, 7.971, 10.6], [1.801, 2.69, 6.138], [3.517, 9.372, 10.267], [8.019, 8.375, 5.583], [7.437, 5.237, 4.139], [2.957, 7.99, 6.372], [10.025, 6.723, 8.31], [1.279, 1.012, 4.072], [10.372, 2.64, 4.925], [3.938, 10.533, 3.9], [5.417, 6.905, 6.066], [9.881, 10.431, 5.067], [2.242, 10.926, 6.673], [3.402, 5.152, 6.649], [2.867, 4.853, 1.304], [4.814, 6.821, 0.559], [4.653, 0.756, 10.156], [9.231, 0.289, 1.444], [4.256, 5.17, 9.142], [5.694, 10.248, 7.713], [9.937, 3.28, 0.882], [4.572, 1.765, 6.528], [4.821, 3.482, 10.938], [9.717, 10.541, 9.884], [7.16, 0.284, 5.726], [10.902, 9.805, 2.665], [8.545, 2.01, 10.248], [5.219, 9.359, 5.41], [8.793, 3.678, 2.948], [9.881, 6.278, 2.546], [7.108, 5.766, 9.07], [2.897, 2.824, 8.558], [2.215, 2.216, 0.129], [3.782, 6.557, 3.994], [1.935, 0.239, 9.11], [8.079, 8.214, 8.009], [5.913, 4.471, 6.237], [7.046, 0.203, 9.839]], "Si": [[10.888, 6.441, 3.803], [1.045, 2.497, 4.708], [8.584, 0.577, 9.372]], "Ta": [[1.586, 1.526, 7.71], [9.01, 4.275, 4.764], [2.792, 0.481, 10.73], [5.342, 0.382, 5.529], [3.414, 8.094, 0.703], [5.297, 0.174, 2.445], [0.669, 10.111, 5.948], [2.832, 5.001, 3.132], [9.431, 7.562, 6.573], [10.21, 3.466, 9.916], [3.637, 6.773, 7.616], [5.647, 5.746, 4.501]]}}, "run_times": ["melt and quench on the learned potential PET-MAD-S 1.6 (with VASP's single points, to correct its pressure), 6 runs (99 to 102 atoms): 6,187 to 8,347 s each on 4 vCPUs (AMD EPYC).", "r²SCAN+rVV10 relaxation in VASP, 6 runs (99 to 102 atoms): 385 to 1,902 s each on 16 vCPUs (AMD EPYC, Intel Xeon).", "r²SCAN response to a field in VASP, 4 runs (99 to 102 atoms): 1,108 to 2,373 s each on 16 vCPUs (AMD EPYC, Intel Xeon).", "r²SCAN+rVV10 force constants in VASP, 4 runs (99 to 102 atoms): 701 to 1,036 s each on 16 vCPUs (AMD EPYC, Intel Xeon).", "r²SCAN+rVV10 elastic constants in VASP, 5 runs (99 to 102 atoms): 807 to 1,515 s each on 16 vCPUs (AMD EPYC, Intel Xeon).", "HSE06 levels in VASP, 4 runs (99 to 102 atoms): 252 to 346 s each on 16 vCPUs (AMD EPYC, Intel Xeon).", "r²SCAN optical spectrum in VASP, 4 runs (99 to 102 atoms): 746 to 1,171 s each on 16 vCPUs (AMD EPYC).", "r²SCAN+rVV10 elastic constants in VASP, with no result: 1,019 s on 16 vCPUs (AMD EPYC)."]}